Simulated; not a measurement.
{"formula": "TmPO4", "space_group": "I4_1/amd", "property": "relaxed structure and ground state", "method": {"name": "BLYP", "program": "our DFT code", "in_general": "The crystal is relaxed with density functional theory in our DFT code, a plane-wave PAW code, using BLYP, a GGA functional, with spin. DFT starts from a learned potential's guess (PET-MAD or PET-OMat) where that lies near the starting structure, and from the starting structure too where the guess goes far. A few collinear magnetic orders are tried wherever a moment survives, and the relaxation keeps the starting symmetry unless such an order lowers it. All this is at 0 K, for perfectly ordered crystals, without zero-point energy, spin–orbit coupling, a Hubbard U or long-range dispersion forces.", "caveats": ["Holding 4f in the core can leave false steps in formation energy against La and Lu, which keep it in the valence. We haven't measured them in BLYP. A frozen 4f shell overstates the lanthanides' contraction. In our r²SCAN tests against measured cells, insulators' volumes were typically 2% too large with Pr or Nd and 1 to 2% too small with Dy to Tm, against 0.5% too large with Y, La or Lu.", "Our PAW files hold the 4f electrons of Tm in the core, as those of a trivalent ion, so its 4f moments and levels are left out unless a method treats that shell by name."]}, "notes": ["Tm is calculated as trivalent, with its 4f electrons held in the core, so their moment and levels are left out. Its PAW file is pslibrary's, regenerated by Quantum ESPRESSO 7.5's atomic code with an added f projector that was set by agreement with VASP.", "Holding 4f in the core can leave false steps in formation energy against La and Lu, which keep it in the valence. We haven't measured them in BLYP. A frozen 4f shell overstates the lanthanides' contraction. In our r²SCAN tests against measured cells, insulators' volumes were typically 2% too large with Pr or Nd and 1 to 2% too small with Dy to Tm, against 0.5% too large with Y, La or Lu."], "values": {"volume_Å3_per_atom": 12.13, "density_g_per_cm3": 6.02, "formation_energy_eV_per_atom": -3.076, "band_gap_eV": 5.87, "least_direct_gap_eV": 5.87, "magnetic_order_without_4f_moments": "none"}, "structure": {"origin_choice": 2, "cell": {"a": 6.938, "c": 6.046}, "sites": [["Tm", "4a", 0, 0.75, 0.125], ["P", "4b", 0, 0.25, 0.375], ["O", "16h", 0, 0.0752, 0.2128]], "relaxed_in": "BLYP", "starting_structure": "a measured one from the Crystallography Open Database", "before_relaxation": {"space_group": "I4_1/amd", "origin_choice": 2, "cell": {"a": 6.829, "c": 5.98}, "sites": [["Tm", "4a", 0, 0.75, 0.125], ["P", "4b", 0, 0.25, 0.375], ["O", "16h", 0, 0.072, 0.213]]}}, "measured": ["Measured at an unlisted temperature: a = 6.829 Å and c = 5.980 Å (Ni et al., American Mineralogist 80, 21, 1995; COD 9001659). The relaxed volume is 4.4% larger. In the measured cell, the relaxed fractional coordinates put every atom within 0.03 Å of its measured place."], "notes_on_the_results": {"notes": ["Relaxed TmPO₄: space group I4_1/amd, 12 atoms in the primitive cell, 12.13 Å³ per atom, 6.02 g/cm³", "Neighbours: Tm has 8 O (4 at 2.32 and 4 at 2.38 Å) [distorted TmO₈ triangular dodecahedron]. P has 4 O at 1.56 Å. O has 1 P at 1.56 Å and 2 Tm at 2.32 and 2.38 Å. The shortest Tm–Tm distance is 3.78 Å.", "Formation energy: −3.076 eV per atom, from hcp Tm (space group P6_3/mmc), black P (space group Cmce; measured enthalpies start from red P or else from white P, which lies higher) and O₂ molecules.", "Magnetism: no moments survive from a start with parallel spins. Tm's 4f moment is left out, since its 4f electrons are held in the core.", "Band gap (BLYP): 5.87 eV, direct, at Γ."]}, "run_times": {"this_calculation": ["Our DFT code, BLYP single point, 2 runs (12 atoms): 4 s (256 k-points) and 5 s (4×4×4 k-mesh, spin-polarised) on 4 vCPUs (AMD EPYC).", "Our DFT code, BLYP relaxation (12 atoms, 4×4×4 k-mesh, 9 steps): 13 s on 4 vCPUs (AMD EPYC).", "Our DFT code, BLYP single point with band energies, 3 runs (12 atoms, 4×4×4 k-mesh): from 2 s (bands at 10 k-points) to 5 s (bands at 60 k-points) on 4 vCPUs (AMD EPYC), summing to 10 s.", "Together these used 2.1 vCPU-minutes."]}}